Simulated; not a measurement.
{"formula": "YBiFe2O6", "space_group": "R3", "property": "relaxed structure and formation energy", "method": {"name": "r²SCAN+U (U = 2.5 eV on Fe)", "program": "dft", "known_error": "On oxides and halides with a U in our tests, it missed measured formation enthalpies by 0.03 eV per atom and volumes by 1% on average. Its competing phases and elements may have used one too. Put on one zero, their energies agreed within 0.13 meV per atom in nine of ten, but about one magnetic run in fifty ended in another state."}, "notes": ["A learned potential took the relaxation's first steps, and DFT finished it. No distortion of lower symmetry was looked for, except any that an order of spins or orbitals brings, so the crystal may be unstable against one.", "The values with spin–orbit coupling rest on a further run, with no atom moved and the spins started along c. All the others leave it out. In our tests on four compounds of Pb, formation energies lay 0.12 eV per atom below measured enthalpies on average without the coupling, and 0.03 below with it.", "The hull is built from a list of measured and predicted phases of these elements, in the same method. Most of those were relaxed by a learned potential and then loosely by DFT, which in a few left the potential's cell as it was.", "The energies of the metals with a U, and of O₂, F₂ and Cl₂, each have a shift that is fitted to measured formation enthalpies.", "A label such as Fe1 counts that element's sites, in the structure's order.", "Our list of phases has no other structure of this formula, so none was compared.", "In our tests on oxides, the gap in r²SCAN with a U missed measured ones by 0.5 eV on average, and was about as often too wide as too narrow.", "With spin–orbit coupling a gap in r²SCAN+U is usually too narrow, so it needn't be nearer the real one than the gap without.", "r²SCAN+U can choose the wrong magnetic order, or give one to a crystal that really has none."], "structure": {"cell": {"a": 5.507, "c": 13.753}, "sites": [["Y", "3a", 0, 0, 0], ["Bi", "3a", 0, 0, 0.5004], ["Fe", "3a", 0, 0, 0.224], ["Fe", "3a", 0, 0, 0.7265], ["O", "9b", 0.076, 0.3515, 0.292], ["O", "9b", 0.0971, 0.7487, 0.7939]], "relaxed_in": "r²SCAN+U (U = 2.5 eV on Fe)", "before_relaxation": {"source": "a calculated one from the Open Quantum Materials Database", "space_group": "R3", "cell": {"a": 5.515, "c": 13.751}, "sites": [["Y", "3a", 0, 0, 0], ["Bi", "3a", 0, 0, 0.4992], ["Fe", "3a", 0, 0, 0.2261], ["Fe", "3a", 0, 0, 0.7273], ["O", "9b", 0.0735, 0.3494, 0.2936], ["O", "9b", 0.0934, 0.7454, 0.7948]]}}, "values": {"formation_energy_eV_per_atom": -2.166, "energy_above_hull_meV_per_atom": 41, "band_gap_eV": 2.37, "gap_is_direct": false, "least_direct_gap_eV": 2.46, "density_g_per_cm3": 6.97, "volume_Å3_per_atom": 12.04, "magnetic_order": "ferrimagnetic", "kind_of_order_is_decided_in_this_method": true, "net_moment_μB_per_formula_unit": 0.0, "formation_energy_with_spin_orbit_eV_per_atom": -2.116, "band_gap_with_spin_orbit_eV": 2.27, "dimensions_of_bonding": 3, "is_polar": true, "nearest_neighbours_Å": {"Fe–O": 1.95, "Y–O": 2.28, "Bi–O": 2.35}, "neighbours": {"Y": "6 O (3 at 2.28 and 3 at 2.36 Å)", "Bi": "6 O (3 at 2.35 and 3 at 2.39 Å)", "Fe1": "6 O (3 at 2.00 and 3 at 2.06 Å) [FeO₆ octahedron, angles 83 to 100°]", "Fe2": "6 O (3 at 1.95 and 3 at 2.12 Å) [FeO₆ octahedron, angles 82 to 99°]", "O1": "2 Fe at 2.00 and 2.12 Å, 1 Y at 2.28 Å and 1 Bi at 2.35 Å", "O2": "2 Fe at 1.95 and 2.06 Å (153° apart), 1 Y at 2.36 Å and 1 Bi at 2.39 Å"}, "shortest_distances_of_other_pairs_Å": {"Y–Fe": 3.08, "Bi–Fe": 3.11, "Fe–Fe": 3.9, "Y–Bi": 3.92}, "lowest_mixture_of_other_formulas": [{"formula": "Y3Fe5O12", "space_group": "Ia-3d", "share_of_atoms": 0.667, "formation_energy_eV_per_atom": -2.583, "structure_is_from": "the Materials Project"}, {"formula": "Bi2O3", "space_group": "P2_1/c", "share_of_atoms": 0.25, "formation_energy_eV_per_atom": -1.373, "structure_is_from": "the Materials Project"}, {"formula": "Fe2O3", "space_group": "R-3c", "share_of_atoms": 0.083, "formation_energy_eV_per_atom": -1.703, "structure_is_from": "the Materials Project"}], "energy_above_that_mixture_meV_per_atom": 41}, "notes_on_the_results": {"notes": ["Through its 6 O, Y shares a face with 1 Fe, edges with 3 Fe, and corners with 6 Bi and 3 Fe. Through its 6 O, Bi shares a face with 1 Fe, edges with 3 Fe, and corners with 6 Y and 3 Fe. Through its 6 O, Fe1 shares a face with 1 Y, edges with 3 Bi, and corners with 3 Y and 6 Fe (Fe–O–Fe 146 to 153°). Through its 6 O, Fe2 shares a face with 1 Bi, edges with 3 Y, and corners with 3 Bi and 6 Fe (Fe–O–Fe 146 to 153°).", "The formation energy is relative to hcp Y (ferromagnetic in r²SCAN, unlike the real metal; the moments lower that metal by about 40 meV per Y atom), rhombohedral Bi, Fe's fitted energy and O₂'s fitted energy.", "Its opposed Fe moments are equal, as in an antiferromagnet, and it counts as ferrimagnetic only because no symmetry relates their sites.", "Occupations of the d shells' natural orbitals, out of 1 for each spin, with U = 2.5 eV on Fe: Fe1, majority 1.00 × 3, 0.99 × 2 and minority 0.27 × 2, 0.10 × 3; Fe2, majority 1.00 × 3, 0.99 × 2 and minority 0.26 × 2, 0.11 × 2, 0.10.", "The band gap runs from the top of the valence bands at the zone-boundary point k = (0, 0, 1.5) in the spin of the positive moments to the bottom of the conduction bands at the zone-boundary point k = (0, 0, 1.5) in the other. The least direct gap within one spin lies at a point near k = (0.11, 0.13, 1.47). Here k is in the reciprocal axes of the conventional cell."]}, "run_times": {"relaxation_and_ground_state": ["The learned potential PET-OMat, first guess at the structure, which DFT may not use (10 atoms): 10 s on 4 vCPUs (AMD EPYC).", "r²SCAN+U single point, 9 runs: from 7 s (10 atoms, 4×4×4 k-mesh, light settings) to 33 s (10 atoms, 7×7×7 k-mesh, spin-polarised) on 4 vCPUs (AMD EPYC), summing to 2.5 min.", "r²SCAN+U single point, 5 runs (spin-polarised, light settings): from 7 s (20 atoms, 32 k-points) to 17 s (40 atoms, 16 k-points) on 16 vCPUs (AMD EPYC), summing to 62 s.", "r²SCAN+U relaxation (10 atoms, 98 k-points, spin-polarised, 7 steps): 14 s on 16 vCPUs (AMD EPYC).", "r²SCAN+U relaxation (10 atoms, 4×4×4 k-mesh, spin-polarised, 6 steps): 23 s on 4 vCPUs (AMD EPYC).", "r²SCAN+U single point with band energies, 4 runs (10 atoms, 7×7×7 k-mesh, spin-polarised): from 12 s (bands at 19 k-points) to 19 s (bands at 91 k-points) on 16 vCPUs (AMD EPYC), summing to 61 s.", "r²SCAN+U single point with band energies (10 atoms, 4×4×4 k-mesh, bands at 17 k-points, spin-polarised): 13 s on 4 vCPUs (AMD EPYC).", "r²SCAN+U+SOC single point with band energies, 2 runs (10 atoms, 4×4×4 k-mesh): 34 s (bands at 17 k-points) and 2.1 min (with a search for the band edges over many further k-points) on 16 vCPUs (AMD EPYC).", "Together these used 92 vCPU-minutes."]}}